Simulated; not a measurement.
{"formula": "RbCuCoCl4", "space_group": "P2_1/m", "property": "effective masses", "method": {"name": "r²SCAN+U+rVV10 without spin–orbit coupling or phonons, as the bare bands' conductivity masses, averaged over each edge's carriers at 300 K", "program": "The DFT code and BoltzTraP2 26.3.1"}, "notes": ["A carrier's mass is the harmonic mean over directions.", "The distance to the next band is the least at one k-point, among the states within 0.1 eV of the edge.", "The moments are held in their order, which a real crystal may have lost at 300 K. Another order, even of nearly the same energy, can halve or double a heavy mass.", "Values are capped at 50 mₑ. A heavier mass is only rough, and the interpolation's noise can make it far too light.", "These masses can depend strongly on the U, and with the same U two codes differed by a quarter in one of our tests. Real carriers in such a crystal may hop as small polarons, which are left out.", "Coordinates of k are in the reciprocal axes of the conventional cell.", "The remaining notes are on the crystal's structure and ground state.", "r²SCAN binds monovalent Cu in halides too weakly against divalent Cu and the metal, by 0.3 to 0.5 eV for each Cu atom in our tests against measurement. So it makes the real CuCl, CuBr and CuI unstable, and halides with less Cu too stable.", "In our tests on five chlorides and bromides, the gap in r²SCAN with a U was up to 1.5 eV too narrow.", "r²SCAN+U+rVV10 can choose the wrong magnetic order, or give one to a crystal that really has none."], "caution": "Some of these results are doubtful; see the notes after them.", "structure": {"cell": {"a": 5.787, "b": 7.025, "c": 8.869, "beta": 106.65}, "sites": [["Rb", "2e", 0.2333, 0.25, 0.405], ["Cu", "2e", 0.6619, 0.25, 0.8492], ["Co", "2e", 0.1642, 0.25, 0.8194], ["Cl", "2e", 0.0189, 0.25, 1.0305], ["Cl", "2e", 0.8218, 0.25, 0.6072], ["Cl", "4f", 0.3921, -0.0002, 0.7792]], "relaxed_in": "r²SCAN+U+rVV10 (U = 2.3 eV on Co)", "starting_structure": "a calculated one from the Alexandria database"}, "values": {"electron_mass_mₑ": "over 50", "electron_masses_by_direction_mₑ": {"along b": 22, "at 11° from a": "over 50", "at 11° from the normal to the ab plane": "over 50"}, "electron_density_of_states_mass_mₑ": 19, "effective_density_of_conduction_states_at_300_K_per_cm3": 2.1e+21, "conduction_bottom_at": "near k = (0.17, 0, −0.3)", "distance_to_the_next_conduction_band_of_its_spin_eV": 0.06, "hole_mass_mₑ": 8.8, "hole_masses_by_direction_mₑ": {"along b": 3.2, "at 2° from a": 42, "at 2° from the normal to the ab plane": "over 50"}, "hole_density_of_states_mass_mₑ": 9.4, "effective_density_of_valence_states_at_300_K_per_cm3": 7.2e+20, "valence_top_at": "zone-boundary point k = (0.5, 0, 0)", "distance_to_the_next_valence_band_of_its_spin_eV": 0.04}, "ground_state": {"method": "r²SCAN+U+rVV10", "program": "dft", "energy_above_hull_meV_per_atom": 62, "magnetic_order": "antiferromagnetic"}, "notes_on_the_results": {"notes": ["Electrons, whose edge lies at a point near k = (0.17, 0, −0.3): 22.4 mₑ along b, 200 at 11° from a and 580 at 11° from the normal to the ab plane, with a harmonic mean of 59. Their density-of-states mass, with all bands and valleys, is 19.1 mₑ. At the edge's own wavevector, the next band of its spin lies 0.22 eV higher. Among the states within 0.1 eV of the edge, that vertical distance falls to about 0.06 eV.", "Holes, whose edge lies at the zone-boundary point k = (0.5, 0, 0): 3.17 mₑ along b, 41.9 at 2° from a and 350 at 2° from the normal to the ab plane, with a harmonic mean of 8.77. Their density-of-states mass, with all bands and valleys, is 9.40 mₑ. At the edge's own wavevector, the next band of its spin lies 0.16 eV lower. Among the states within 0.1 eV of the edge, that vertical distance falls to about 0.04 eV.", "The gap of these bands, 1.74 eV, is well under HSE06's, 3.30, but HSE06 can overstate the gaps of such compounds, so either may be the nearer."], "on_the_method": {"known_error": "We have no test on magnets or on bands as narrow as its electrons' and holes', whose masses depend strongly on the functional and the U, and whose real carriers often hop as small polarons."}}, "run_times": {"this_property": ["r²SCAN+U+rVV10 single point with band energies, 5 runs (14 atoms, 126 k-points, spin-polarised): from 29 s (bands at 1 k-point) to 2.1 min (bands at 320 k-points) on 16 vCPUs (Intel Xeon), summing to 6.4 min.", "BoltzTraP2, band interpolation and Boltzmann transport (14 atoms, 18 bands, 186 irreducible k-points): 8 s on 4 vCPUs (Intel Xeon).", "Together these used 1.7 vCPU-hours."]}}